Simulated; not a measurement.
{"formula": "K2LiTiAs2", "space_group": "Ibam", "property": "lattice thermal conductivity", "of": {"temperature_K": 600}, "method": {"name": "the phonons' Boltzmann equation with three-phonon, four-phonon and isotope scattering but none by spins, and wave-like tunnelling between branches, on forces from r²SCAN+rVV10", "program": "The DFT code, phono3py 4.13 and FourPhonon 1.3, with our own scripts for the force constants", "known_error": "In our test of r²SCAN near 300 K on 44 crystals that are bonded in three dimensions, it lay typically 13% above single crystals' measured values and 50% above polycrystals', and one in ten was off by a factor of 2. None of those was a metal or a magnet, or held hydrogen."}, "notes": ["The crystal is taken as perfectly ordered, and any mixing of its elements on one kind of site, as in a solid solution, would usually lower the conductivity, and greatly if their masses differ widely.", "The conductivity is a mean over directions, for the perfect lattice as it is at 0 K, whether or not that survives to this temperature.", "The force constants were fitted to the forces in 58 randomly displaced supercells, with Born charges found by perturbation theory with PBEsol+U, on the crystal as relaxed in that, with a U of 4 eV on Ti.", "The strongest bonds set the cubic forces' share, which says little of a loosely held atom.", "The carriers' medians are weighted by the heat that each mode carries, and that of the free path needn't be the product of the other two. These medians follow whichever modes still carry the heat, so more scattering can raise them.", "The carriers' speed along a direction is only its part that way, and the figures that name no direction are of the mean.", "Branches are counted from the lowest at each wavevector.", "The phonons' mesh has 810 wavevectors, and a listed mode's share of the heat is that of all its equivalent wavevectors together. The modes nearest Γ also stand for the longer waves that the mesh misses, so their shares, and those of the lowest frequencies, depend on the mesh. The four-phonon rates are sampled at random, so the lifetime and share of a mode that is scattered mostly that way can be far off.", "Tunnelling between branches is in the conductivity, and is left out of the shares of the heat and of the medians.", "The heat capacity and the diffusivity too are the vibrations' alone.", "Wavevectors q are in the reciprocal axes of the conventional cell. After ≡ comes the shortest equivalent one.", "The remaining notes are on the crystal's structure and ground state.", "Without a U, the gap in r²SCAN+rVV10 of a compound with moments on an open d shell can be several times too narrow.", "r²SCAN+rVV10 can choose the wrong magnetic order, or give one to a crystal that really has none."], "structure": {"cell": {"a": 6.416, "b": 14.919, "c": 6.313}, "sites": [["K", "8j", 0.2194, 0.1774, 0], ["Li", "4a", 0, 0, 0.25], ["Ti", "4b", 0.5, 0, 0.25], ["As", "8j", 0.2282, 0.4084, 0]], "relaxed_in": "r²SCAN+rVV10", "starting_structure": "a calculated one, made by putting other elements into a structure from the Materials Project or the Crystallography Open Database and relaxing it with the learned potential PET-OMat"}, "values": {"conductivity_W_per_m_K": 1.6, "conductivity_by_axis_W_per_m_K": {"a": 1.7, "b": 0.88, "c": 2.3}, "isotopically_pure_conductivity_W_per_m_K": 1.6, "conductivity_in_100_nm_grains_W_per_m_K": 1.4, "conductivity_by_axis_within_one_100_nm_grain_W_per_m_K": {"a": 1.4, "b": 0.72, "c": 2.0}, "frequency_below_which_heat_is_carried_in_100_nm_grains_cm-1": {"50%": 59, "90%": 134}, "percent_of_heat_by_the_lowest_three_branches_in_100_nm_grains": 71, "lattice_thermal_diffusivity_mm2_per_s": 1.0, "isochoric_heat_capacity_MJ_per_m3_K": 1.62, "heat_carriers": {"median_free_path_nm": 11, "median_speed_km_per_s": 2.3, "median_lifetime_ps": 4.8, "percent_of_heat_capacity_that_carries_half_the_heat": 2.0}, "heat_carriers_along_the_best_direction": {"median_speed_km_per_s": 1.8, "median_lifetime_ps": 4.5, "percent_of_heat_capacity_that_carries_half_the_heat": 1.8}, "heat_carriers_along_the_worst_direction": {"median_speed_km_per_s": 1.4, "median_lifetime_ps": 5.1, "percent_of_heat_capacity_that_carries_half_the_heat": 0.56}, "frequency_below_which_heat_is_carried_cm-1": {"50%": 55, "90%": 123}, "percent_of_heat_by_frequency_cm-1": {"0 to 25": 14, "25 to 50": 30, "50 to 75": 28, "75 to 100": 12, "100 to 125": 7, "125 to 150": 2, "150 to 175": 1, "175 to 200": 1, "200 to 225": 0, "225 to 250": 1, "over 250": 4}, "percent_of_heat_by_branch": {"1": 25, "2": 25, "3": 25, "4": 3, "5": 3, "6": 1, "7 to 36": 18}, "modes_that_carry_the_most_heat": [{"branch": 3, "at": "q = (1/9, 1/5, 1/9)", "equivalent_wavevectors": 8, "frequency_cm-1": 40, "speed_km_per_s": 4.2, "lifetime_ps": 8.1, "percent_of_heat": 1.9}, {"branch": 3, "at": "q = (1/9, 0, 1/9)", "equivalent_wavevectors": 4, "frequency_cm-1": 37, "speed_km_per_s": 4.4, "lifetime_ps": 10, "percent_of_heat": 1.5}, {"branch": 3, "at": "q = (1/9, 1/5, 0)", "equivalent_wavevectors": 4, "frequency_cm-1": 30, "speed_km_per_s": 4.1, "lifetime_ps": 9.9, "percent_of_heat": 1.2}, {"branch": 3, "at": "q = (1/9, 0, 0)", "equivalent_wavevectors": 2, "frequency_cm-1": 26, "speed_km_per_s": 4.5, "lifetime_ps": 13, "percent_of_heat": 1.2}, {"branch": 3, "at": "q = (0, 1/5, 1/9)", "equivalent_wavevectors": 4, "frequency_cm-1": 31, "speed_km_per_s": 4.3, "lifetime_ps": 8.3, "percent_of_heat": 1.2}, {"branch": 2, "at": "q = (0, 0, 1/9)", "equivalent_wavevectors": 2, "frequency_cm-1": 17, "speed_km_per_s": 2.8, "lifetime_ps": 29, "percent_of_heat": 1.1}, {"branch": 2, "at": "q = (1/9, 0, 0)", "equivalent_wavevectors": 2, "frequency_cm-1": 16, "speed_km_per_s": 2.8, "lifetime_ps": 30, "percent_of_heat": 1.1}, {"branch": 3, "at": "q = (0, 1/5, 0)", "equivalent_wavevectors": 2, "frequency_cm-1": 17, "speed_km_per_s": 3.9, "lifetime_ps": 22, "percent_of_heat": 1.0}], "heat_capacity_weighted_anharmonic_linewidth_percent_of_frequency": 3.0, "that_linewidth_without_four_phonon_scattering_percent": 1.8, "cubic_forces_at_classical_thermal_displacements_percent_of_harmonic": 28, "four_phonon_percent_of_heat_carrying_phonons_scattering": 18, "tunnelling_percent_of_conductivity": 10}, "ground_state": {"method": "r²SCAN+rVV10", "program": "dft", "energy_above_hull_meV_per_atom": 0, "magnetic_order": "antiferromagnetic"}, "notes_on_the_results": {"notes": ["The forces are those of the antiferromagnetic state that was calculated, at 0 K. Its spins then have less symmetry than the crystal, so the fit averages the force constants over their domains, and misses the harmonic forces by 0.4%. Heat that the spins carry is left out, and so is their scattering of phonons. That scattering would lower the lattice's part, above all where the spins are disordered. In our test at 300 K, MnF₂, MnO and MnTe, and NiO and Fe₂O₃ with a U, came out at 0.7 to 1.4 times their measured conductivities, but Cr₂O₃ at 3.4 times.", "The conductivity would be 30% higher without four-phonon scattering, and 1% lower in the relaxation-time approximation.", "Our own correction for the longest sound waves, which phono3py's mesh samples poorly, gives 8% of the conductivity.", "The grains' walls are taken to scatter every phonon. The conductivity in grains includes 0.16 W/(m K) of tunnelling, which was calculated again with the walls' scattering added to the modes' widths. The values by axis within one grain include tunnelling.", "Tunnelling isn't calculated again for the mean values without four-phonon scattering and with one isotope of each element, but is held at 0.16 W/(m K).", "By the fitted force constants, the lowest optical mode at Γ is 80 cm⁻¹, with 75% of its kinetic energy on As and 23% on K; and the lowest mode of the waves that double the cell, at the zone-boundary point q = (0, 0, 1) ≡ (0, 1, 0), is 30 cm⁻¹, moving the atoms mostly along c, with 60% of its kinetic energy on As, 19% on Ti and 18% on K. Under 40 cm⁻¹ the fit can be off by tens of cm⁻¹, and can hide a weak instability. A mode can be low because its atoms are heavy, so these shares needn't show which atom is held most loosely.", "A separate calculation of its harmonic spectrum, by frozen waves, found no imaginary mode at its own wavevectors."]}, "run_times": {"this_property": ["Drawing of randomly displaced supercells: 2 s on 4 vCPUs (AMD EPYC).", "r²SCAN+rVV10 single point, 62 runs (spin-polarised): from 21 s (72 atoms, 4 k-points) to 4.3 min (120 atoms, 2×2×2 k-mesh) on 16 vCPUs, summing to 88 min.", "PBEsol+U single point (24 atoms, 25 k-points, spin-polarised): 30 s on 4 vCPUs (Intel Xeon).", "PBEsol+U single point (24 atoms, 72 k-points, spin-polarised): 13 s on 16 vCPUs (AMD EPYC).", "PBEsol+U relaxation (24 atoms, 25 k-points, spin-polarised, 5 steps): 30 s on 16 vCPUs (Intel Xeon).", "PBEsol+U single point with band energies, 2 runs (24 atoms, 72 k-points, spin-polarised): 30 s (bands at 63 k-points) and 31 s (bands at 47 k-points) on 16 vCPUs (AMD EPYC).", "PBEsol+U DFPT permittivity and Born charges with their ground state (24 atoms, 36 k-points, further k-points of its own for the field's response, spin-polarised): 1.9 min on 16 vCPUs (AMD EPYC).", "phono3py and FourPhonon, phonon Boltzmann transport with three-phonon scattering and randomly sampled four-phonon processes, after a fit of force constants to given forces (12 atoms, 810 three-phonon q-points): 4.2 min on 16 vCPUs (Intel Xeon).", "Together these used 26 vCPU-hours."]}}